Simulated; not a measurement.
{"formula": "K2NaErCl6", "space_group": "P2_1/c", "property": "refractive index and optical absorption", "method": {"name": "r²SCAN+rVV10 by independent particles, moved to HSE06's gap, without excitons, local fields, phonons or spin–orbit coupling", "program": "our DFT code", "known_error": "We have no test with 4f electrons held in the core, and in our tests on 54 other crystals with direct gaps over 1.2 eV, it missed the refractive index measured below the gap by 3% on average."}, "notes": ["The 4f electrons of Er are held in the core, so every transition from or to them is missing, and the real crystal can absorb light below these onsets.", "The onsets rest on HSE06's gap, which is too narrow in such halides, and leave out excitons, which lower a real edge and so take back part of that error. In our tests on five, that gap lay from 1.5 eV under the measured edge of absorption to 0.3 above it.", "Coordinates of k are in the reciprocal axes of the conventional cell.", "The remaining notes are on the crystal's structure and ground state.", "Er is calculated as trivalent, with its 4f electrons held in the core, so their moment and levels are left out. Its PAW file is pslibrary's, regenerated with an added f projector that was set by agreement with VASP.", "The gap in r²SCAN+rVV10 is usually too narrow, but the 4f levels that are left out, above all Pr's and Tb's, can really lie inside a wide gap, and make the real one narrower still."], "caution": "The crystal's structure or ground state is in some doubt; see the notes after the results.", "values": {"refractive_index_at_long_wavelengths": 1.64, "electronic_permittivity": 2.71, "refractive_index_at_589_nm": 1.67, "birefringence_at_long_wavelengths": 0.003, "birefringence_at_589_nm": 0.003, "abbe_number": 46, "onset_of_direct_absorption_at_1_per_μm_eV": 7.13, "onset_above_band_gap_eV": 0.03, "onset_of_direct_absorption_at_10_per_μm_eV": 7.2, "direct_absorption_at_589_nm_per_μm": 0, "efficiency_of_an_ideal_solar_cell_0.5_μm_thick_by_direct_absorption_percent": 0.0}, "structure": {"cell": {"a": 7.07, "b": 7.492, "c": 12.366, "beta": 124.21}, "sites": [["K", "4e", 0.2237, 0.0753, 0.7492], ["Na", "2a", 0, 0, 0], ["Er", "2d", 0.5, 0, 0.5], ["Cl", "4e", 0.1507, 0.1889, 0.4511], ["Cl", "4e", 0.2659, 0.7066, 0.4497], ["Cl", "4e", 0.3552, 0.0249, 0.2556]], "relaxed_in": "r²SCAN+rVV10", "starting_structure": "a calculated one from the Alexandria database"}, "ground_state": {"method": "r²SCAN+rVV10", "program": "our DFT code", "energy_above_hull_meV_per_atom": 5, "magnetic_order_without_4f_moments": "none"}, "notes_on_the_results": {"notes": ["Every transition is moved up by 0.92 eV, which makes the least direct gap 7.11 eV, as in HSE06. That is also its band gap, to within 0.02 eV.", "The transition across r²SCAN+rVV10's least direct gap, at the zone-boundary point k = (0.5, 0, 0), is forbidden or nearly so: its Kane energy 2|p|²/m is under 0.01 eV. The first transition at that point whose mean Kane energy is 1 eV or more lies 0.18 eV higher. But absorption is strong just above that gap, so the transition across the least direct gap doesn't describe the edge.", "The polarisations' onsets lie close together: their spread, from where one reaches 1 per μm to where all do, is 0.05 eV.", "Up to 14 eV, the mean ε₂, smoothed by 0.1 eV, has peaks of 4.5 at 7.5 eV and 4.5 at 10.4 eV.", "The remaining notes are on the crystal's structure and ground state.", "Learned potentials relaxed some other structures of this formula and put them higher, and DFT didn't calculate them, so one may still be lower."]}, "run_times": {"this_property": ["Our DFT code, HSE06 single point with band energies (20 atoms, 12 k-points, bands at 7 k-points): 3.1 min on 16 vCPUs (Intel Xeon).", "Our DFT code, r²SCAN+rVV10 single point with independent-particle optics (20 atoms, 36 k-points, 18-point k-mesh for the optics, 195 bands, k·p interpolation between the k-points): 44 s on 16 vCPUs (Intel Xeon).", "Our DFT code, r²SCAN+rVV10 single point with independent-particle optics (20 atoms, 36 k-points, 1 k-point for the optics, 71 empty bands): 24 s on 16 vCPUs (Intel Xeon).", "Together these used 68 vCPU-minutes."]}}